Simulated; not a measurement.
{"series": "The step along [1-11] between (110) terraces, on the (2 1 -1) faces of C11b crystals", "what_changes": "the crystal", "about": "These values are gathered from the members' own records, and the series may have further members that aren't given here. A pair of members is compared in the methods that have both. The methods disagree on it if two put it in opposite orders, each by more than any stated margin, and it's otherwise too close to tell if one is within that margin. Signs are counted likewise. A percentage is null where the mean size is within the margin. Agreement between methods doesn't show that they're right.", "quantities": [{"quantity": "the step's energy, in meV/Å, with its lowest ending and the chemical potentials midway", "methods_and_checks": ["Single points in VASP on PBEsol's structures, each stretched to the method's own bulk lattice, at 0 K and with no reconstruction. The slabs are about 18 Å thick, with 0.3 eV of smearing. The method missed our check against 13 measured step energies: r²SCAN+rVV10 was within 20% on Cu, Ag, Pt and Pb, but far off on TiN(111) and Nb(110). Its dipoles were 28% and 76% under two measured ones."], "members": [{"member": "MoSi₂", "r²SCAN+rVV10": 115.0, "PBEsol": 124.4, "RPBE": 88.8, "LDA": 126.5}, {"member": "WSi₂", "r²SCAN+rVV10": 86.9, "PBEsol": 97.3, "RPBE": 60.9, "LDA": 100.5}], "agreement": {"margin": 3.0, "all methods": {"on_each_member's_sign": {"agree": 2, "disagree": 0}, "on_each_pair's_order": {"agree": 1, "disagree": 0}}, "PBEsol against r²SCAN+rVV10": {"on_each_member's_sign": {"agree": 2, "disagree": 0}, "on_each_pair's_order": {"agree": 1, "disagree": 0}, "mean_difference": 9.9, "mean_absolute_difference_as_percent_of_the_mean_size": 9.8, "mean_absolute_difference_in_changes_between_members_as_percent_of_their_mean_size": 3.6}, "RPBE against r²SCAN+rVV10": {"on_each_member's_sign": {"agree": 2, "disagree": 0}, "on_each_pair's_order": {"agree": 1, "disagree": 0}, "mean_difference": -26.1, "mean_absolute_difference_as_percent_of_the_mean_size": 25.9, "mean_absolute_difference_in_changes_between_members_as_percent_of_their_mean_size": 0.7}, "LDA against r²SCAN+rVV10": {"on_each_member's_sign": {"agree": 2, "disagree": 0}, "on_each_pair's_order": {"agree": 1, "disagree": 0}, "mean_difference": 12.5, "mean_absolute_difference_as_percent_of_the_mean_size": 12.4, "mean_absolute_difference_in_changes_between_members_as_percent_of_their_mean_size": 7.5}}}, {"quantity": "the step's dipole, in debye for each period, with its lowest ending and the chemical potentials midway", "methods_and_checks": ["Single points in VASP on PBEsol's structures, each stretched to the method's own bulk lattice, at 0 K and with no reconstruction. The slabs are about 18 Å thick, with 0.3 eV of smearing. The method missed our check against 13 measured step energies: r²SCAN+rVV10 was within 20% on Cu, Ag, Pt and Pb, but far off on TiN(111) and Nb(110). Its dipoles were 28% and 76% under two measured ones."], "members": [{"member": "MoSi₂", "r²SCAN+rVV10": -0.292, "PBEsol": -0.209, "RPBE": -0.254, "LDA": -0.194}, {"member": "WSi₂", "r²SCAN+rVV10": -0.269, "PBEsol": -0.185, "RPBE": -0.217, "LDA": -0.175}], "agreement": {"margin": 0.02, "all methods": {"on_each_member's_sign": {"agree": 2, "disagree": 0}, "on_each_pair's_order": {"agree": 0, "disagree": 0, "too_close_to_tell": 1}}, "PBEsol against r²SCAN+rVV10": {"on_each_member's_sign": {"agree": 2, "disagree": 0}, "on_each_pair's_order": {"agree": 1, "disagree": 0}, "mean_difference": 0.0835, "mean_absolute_difference_as_percent_of_the_mean_size": 29.8, "mean_absolute_difference_in_changes_between_members_as_percent_of_their_mean_size": 4.3}, "RPBE against r²SCAN+rVV10": {"on_each_member's_sign": {"agree": 2, "disagree": 0}, "on_each_pair's_order": {"agree": 1, "disagree": 0}, "mean_difference": 0.045, "mean_absolute_difference_as_percent_of_the_mean_size": 16.0, "mean_absolute_difference_in_changes_between_members_as_percent_of_their_mean_size": 60.9}, "LDA against r²SCAN+rVV10": {"on_each_member's_sign": {"agree": 2, "disagree": 0}, "on_each_pair's_order": {"agree": 0, "disagree": 0, "too_close_to_tell": 1}, "mean_difference": 0.096, "mean_absolute_difference_as_percent_of_the_mean_size": 34.2, "mean_absolute_difference_in_changes_between_members_as_percent_of_their_mean_size": 17.4}}}]}